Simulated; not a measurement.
{"formula": "MnAlPaO5", "space_group": "C2/c", "property": "effective masses", "method": {"name": "r²SCAN+U without spin–orbit coupling or phonons, as the bare bands' conductivity masses, averaged over each edge's carriers at 300 K", "program": "The DFT code and BoltzTraP2 26.3.1", "known_error": "We have no test on magnets or on bands as narrow as its electrons', whose masses depend strongly on the functional and the U, and whose real carriers often hop as small polarons."}, "notes": ["A carrier's mass is the harmonic mean over directions.", "The distance to the next band is the least at one k-point, among the states within 0.1 eV of the edge.", "The moments are held in their order, which a real crystal may have lost at 300 K. Another order, even of nearly the same energy, can halve or double a heavy mass.", "Values are capped at 50 mₑ. A heavier mass is only rough, and the interpolation's noise can make it far too light.", "These masses can depend strongly on the U, and with the same U two codes differed by a quarter in one of our tests. Real carriers in such a crystal may hop as small polarons, which are left out.", "In reality an actinide's 5f bands are much changed by spin–orbit coupling and by correlation, which are left out, so the figures for any edge that is made of them are only a rough guide.", "Coordinates of k are in the reciprocal axes of the conventional cell.", "The remaining notes are on the crystal's structure and ground state.", "Few compounds of Pa have been made, so a missing competing phase is likelier than usual.", "In our tests on oxides of divalent Mn or Ni, the gap in r²SCAN with a U was mostly too narrow, by up to 1.8 eV.", "With spin–orbit coupling a gap in r²SCAN+U is usually too narrow, so it needn't be nearer the real one than the gap without.", "r²SCAN+U can choose the wrong magnetic order, or give one to a crystal that really has none."], "caution": "Some of these results are doubtful; see the notes after them.", "structure": {"cell": {"a": 5.859, "b": 9.229, "c": 6.75, "beta": 100.32}, "sites": [["Mn", "4e", 0, 0.3264, 0.25], ["Al", "4a", 0, 0, 0], ["Pa", "4e", 0, 0.6645, 0.25], ["O", "4e", 0, 0.9041, 0.25], ["O", "8f", 0.1499, 0.1668, 0.1146], ["O", "8f", 0.184, 0.4164, 0.4982]], "relaxed_in": "r²SCAN+U (U = 1.7 eV on Mn)", "starting_structure": "a calculated one from the Alexandria database"}, "values": {"electron_mass_mₑ": "over 50", "electron_masses_by_direction_mₑ": {"at 7° from c": 44, "along b": "over 50", "at 7° from the normal to the bc plane": "over 50"}, "electron_density_of_states_mass_mₑ": 34, "effective_density_of_conduction_states_at_300_K_per_cm3": 5e+21, "conduction_bottom_at": "zone-boundary point k = (0, 1, 0)", "distance_to_the_next_conduction_band_of_its_spin_eV": 0.01, "hole_mass_mₑ": 2.3, "hole_masses_by_direction_mₑ": {"at 6° from a": 1.7, "along b": 2.1, "at 6° from the normal to the ab plane": 4.2}, "hole_density_of_states_mass_mₑ": 3.4, "effective_density_of_valence_states_at_300_K_per_cm3": 1.6e+20, "valence_top_at": "near k = (0.32, 0, 0.02)", "distance_to_the_next_valence_band_of_its_spin_eV": 0.28}, "ground_state": {"method": "r²SCAN+U", "program": "dft", "energy_above_hull_meV_per_atom": 272, "magnetic_order": "antiferromagnetic"}, "notes_on_the_results": {"notes": ["Electrons, whose edge lies at the zone-boundary point k = (0, 1, 0): 43.7 mₑ at 7° from c, 83 along b and 110 at 7° from the normal to the bc plane, with a harmonic mean of 68. Their density-of-states mass, with all bands and valleys, is 34.0 mₑ. At the edge's own wavevector, the next band of its spin lies 0.08 eV higher. Among the states within 0.1 eV of the edge, that vertical distance falls to about 0.01 eV.", "HSE06 puts the conduction bottom at zone-boundary point k = (0, 1, 0.5), so the electrons' masses may differ from these."]}, "run_times": {"this_property": ["r²SCAN+U single point with band energies, 6 runs (16 atoms, 245 k-points, spin-polarised): from 25 s (bands at 88 k-points) to 2.6 min (bands at 290 k-points) on 16 vCPUs, summing to 7.3 min.", "BoltzTraP2, band interpolation and Boltzmann transport (16 atoms, 22 bands, 531 irreducible k-points): 16 s on 4 vCPUs (AMD EPYC).", "Together these used 2.0 vCPU-hours."]}}